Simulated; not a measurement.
{"formula": "Sr6(BP4O16)(PO4)", "space_group": "I-4c2", "property": "infrared spectrum", "method": {"name": "r²SCAN, from the harmonic vibrations at Γ and the Born charges", "program": "dft", "known_error": "In our tests of r²SCAN on 200 measured infrared and Raman lines of 41 crystals, half of the frequencies were within 1.6% and nine in ten within 7%, soft ones worst, but no intensity was compared with a measurement."}, "notes": ["By symmetry, the optical modes are 22A1 + 24B1, seen in Raman spectra alone; 24B2 + 48E, seen in both Raman and infrared spectra; and 23A2, seen in neither.", "Only a few kinds of bond are examined in naming a mode's motion, so it may also stretch others.", "The lines are at their harmonic, transverse frequencies. Stability away from Γ wasn't calculated. Intensities are areas, averaged over directions and for a mole of the formula as it's written. A relative one has the largest as 100, and is null where symmetry forbids the line. Brackets give the direction of the field that is absorbed. Only the main shares of the kinetic energy are given.", "The remaining notes are on the crystal's structure and ground state.", "The gap in r²SCAN is typically 20 to 30% too narrow, by our tests."], "structure": {"cell": {"a": 9.775, "c": 19.066}, "sites": [["Sr", "8e", 0.2209, 0.2209, 0.25], ["Sr", "16i", 0.0067, 0.3002, 0.0852], ["B", "4b", 0, 0, 0], ["P", "4c", 0, 0.5, 0.25], ["P", "16i", 0.0231, 0.2051, 0.9014], ["O", "16i", 0.0113, 0.3352, 0.4436], ["O", "16i", 0.0295, 0.3705, 0.7059], ["O", "16i", 0.0783, 0.0987, 0.9594], ["O", "16i", 0.0975, 0.1427, 0.3637], ["O", "16i", 0.1495, 0.2285, 0.8571]], "relaxed_in": "r²SCAN", "starting_structure": "a measured one from the Crystallography Open Database"}, "values": {"infrared_active_lines": 72, "strongest_line_cm-1": 1150, "its_intensity_km_per_mol": 3516, "total_intensity_km_per_mol": 20142, "highest_polar_longitudinal_frequency_cm-1": 1219, "lines": [{"frequency_cm-1": 41, "symmetry": "E (⊥ c)", "relative_intensity": 3, "raman_active": true, "kinetic_energy": "Sr 46%, O 44%"}, {"frequency_cm-1": 49, "symmetry": "B2 (∥ c)", "relative_intensity": 0, "raman_active": true, "kinetic_energy": "Sr 59%, O 38%"}, {"frequency_cm-1": 59, "symmetry": "A2", "relative_intensity": null, "raman_active": false, "kinetic_energy": "Sr 66%, O 27%"}, {"frequency_cm-1": 68, "symmetry": "E (⊥ c)", "relative_intensity": 2, "raman_active": true, "kinetic_energy": "O 48%, Sr 44%"}, {"frequency_cm-1": 76, "symmetry": "E (⊥ c)", "relative_intensity": 0, "raman_active": true, "kinetic_energy": "Sr 53%, O 40%"}, {"frequency_cm-1": 78, "symmetry": "B2 (∥ c)", "relative_intensity": 0, "raman_active": true, "kinetic_energy": "Sr 89%"}, {"frequency_cm-1": 79, "symmetry": "A2", "relative_intensity": null, "raman_active": false, "kinetic_energy": "Sr 75%, O 21%"}, {"frequency_cm-1": 79, "symmetry": "B1", "relative_intensity": null, "raman_active": true, "kinetic_energy": "Sr 47%, O 37%"}, {"frequency_cm-1": 84, "symmetry": "E (⊥ c)", "relative_intensity": 0, "raman_active": true, "kinetic_energy": "O 46%, Sr 45%"}, {"frequency_cm-1": 87, "symmetry": "A1", "relative_intensity": null, "raman_active": true, "kinetic_energy": "Sr 66%, O 34%"}, {"frequency_cm-1": 95, "symmetry": "E (⊥ c)", "relative_intensity": 2, "raman_active": true, "kinetic_energy": "Sr 82%, O 15%"}, {"frequency_cm-1": 95, "symmetry": "A1", "relative_intensity": null, "raman_active": true, "kinetic_energy": "Sr 77%, O 18%"}, {"frequency_cm-1": 96, "symmetry": "B1", "relative_intensity": null, "raman_active": true, "kinetic_energy": "Sr 79%"}, {"frequency_cm-1": 98, "symmetry": "B2 (∥ c)", "relative_intensity": 0, "raman_active": true, "kinetic_energy": "O 68%, Sr 25%", "motion": "bends BP₄O₁₆ groups"}, {"frequency_cm-1": 105, "symmetry": "E (⊥ c)", "relative_intensity": 2, "raman_active": true, "kinetic_energy": "O 55%, Sr 26%, P 18%"}, {"frequency_cm-1": 108, "symmetry": "A1", "relative_intensity": null, "raman_active": true, "kinetic_energy": "O 62%, Sr 34%"}, {"frequency_cm-1": 110, "symmetry": "A2", "relative_intensity": null, "raman_active": false, "kinetic_energy": "O 73%, P 16%", "motion": "bends BP₄O₁₆ groups"}, {"frequency_cm-1": 110, "symmetry": "E (⊥ c)", "relative_intensity": 0, "raman_active": true, "kinetic_energy": "Sr 59%, O 32%"}, {"frequency_cm-1": 111, "symmetry": "B1", "relative_intensity": null, "raman_active": true, "kinetic_energy": "Sr 64%, O 26%"}, {"frequency_cm-1": 116, "symmetry": "E (⊥ c)", "relative_intensity": 0, "raman_active": true, "kinetic_energy": "Sr 73%, O 25%"}, {"frequency_cm-1": 120, "symmetry": "E (⊥ c)", "relative_intensity": 0, "raman_active": true, "kinetic_energy": "Sr 56%, O 34%"}, {"frequency_cm-1": 124, "symmetry": "A1", "relative_intensity": null, "raman_active": true, "kinetic_energy": "O 69%, Sr 27%"}, {"frequency_cm-1": 125, "symmetry": "E (⊥ c)", "relative_intensity": 3, "raman_active": true, "kinetic_energy": "Sr 51%, O 37%"}, {"frequency_cm-1": 129, "symmetry": "E (⊥ c)", "relative_intensity": 11, "raman_active": true, "kinetic_energy": "O 66%, Sr 19%, P 15%"}, {"frequency_cm-1": 130, "symmetry": "B2 (∥ c)", "relative_intensity": 1, "raman_active": true, "kinetic_energy": "O 47%, Sr 36%, P 17%", "motion": "bends BP₄O₁₆ groups"}, {"frequency_cm-1": 132, "symmetry": "A2", "relative_intensity": null, "raman_active": false, "kinetic_energy": "Sr 83%, O 16%"}, {"frequency_cm-1": 135, "symmetry": "A2", "relative_intensity": null, "raman_active": false, "kinetic_energy": "Sr 70%, O 29%"}, {"frequency_cm-1": 137, "symmetry": "B1", "relative_intensity": null, "raman_active": true, "kinetic_energy": "Sr 57%, O 32%"}, {"frequency_cm-1": 141, "symmetry": "E (⊥ c)", "relative_intensity": 1, "raman_active": true, "kinetic_energy": "O 58%, Sr 22%, P 19%"}, {"frequency_cm-1": 142, "symmetry": "B2 (∥ c)", "relative_intensity": 3, "raman_active": true, "kinetic_energy": "Sr 55%, O 35%"}, {"frequency_cm-1": 148, "symmetry": "A1", "relative_intensity": null, "raman_active": true, "kinetic_energy": "Sr 85%"}, {"frequency_cm-1": 149, "symmetry": "E (⊥ c)", "relative_intensity": 2, "raman_active": true, "kinetic_energy": "Sr 53%, O 40%"}, {"frequency_cm-1": 150, "symmetry": "A1", "relative_intensity": null, "raman_active": true, "kinetic_energy": "Sr 63%, O 24%"}, {"frequency_cm-1": 150, "symmetry": "B2 (∥ c)", "relative_intensity": 3, "raman_active": true, "kinetic_energy": "Sr 57%, O 32%"}, {"frequency_cm-1": 150, "symmetry": "A2", "relative_intensity": null, "raman_active": false, "kinetic_energy": "O 50%, Sr 40%"}, {"frequency_cm-1": 152, "symmetry": "B1", "relative_intensity": null, "raman_active": true, "kinetic_energy": "O 70%, P 22%", "motion": "bends BP₄O₁₆ groups"}, {"frequency_cm-1": 158, "symmetry": "E (⊥ c)", "relative_intensity": 0, "raman_active": true, "kinetic_energy": "O 64%, Sr 21%", "motion": "bends BP₄O₁₆ groups"}, {"frequency_cm-1": 171, "symmetry": "A1", "relative_intensity": null, "raman_active": true, "kinetic_energy": "O 68%, P 22%", "motion": "bends BP₄O₁₆ groups"}, {"frequency_cm-1": 172, "symmetry": "B2 (∥ c)", "relative_intensity": 2, "raman_active": true, "kinetic_energy": "O 47%, Sr 40%", "motion": "bends BP₄O₁₆ groups"}, {"frequency_cm-1": 177, "symmetry": "B1", "relative_intensity": null, "raman_active": true, "kinetic_energy": "Sr 64%, O 31%"}, {"frequency_cm-1": 177, "symmetry": "E (⊥ c)", "relative_intensity": 0, "raman_active": true, "kinetic_energy": "Sr 46%, O 46%"}, {"frequency_cm-1": 184, "symmetry": "E (⊥ c)", "relative_intensity": 13, "raman_active": true, "kinetic_energy": "O 62%, Sr 28%"}, {"frequency_cm-1": 185, "symmetry": "A1", "relative_intensity": null, "raman_active": true, "kinetic_energy": "O 76%"}, {"frequency_cm-1": 188, "symmetry": "B1", "relative_intensity": null, "raman_active": true, "kinetic_energy": "O 51%, Sr 38%", "motion": "bends BP₄O₁₆ groups"}, {"frequency_cm-1": 190, "symmetry": "A2", "relative_intensity": null, "raman_active": false, "kinetic_energy": "O 52%, Sr 46%"}, {"frequency_cm-1": 193, "symmetry": "E (⊥ c)", "relative_intensity": 1, "raman_active": true, "kinetic_energy": "O 54%, Sr 34%"}, {"frequency_cm-1": 195, "symmetry": "A2", "relative_intensity": null, "raman_active": false, "kinetic_energy": "Sr 76%, O 21%"}, {"frequency_cm-1": 197, "symmetry": "A2", "relative_intensity": null, "raman_active": false, "kinetic_energy": "O 80%", "motion": "bends BP₄O₁₆ groups"}, {"frequency_cm-1": 197, "symmetry": "B2 (∥ c)", "relative_intensity": 8, "raman_active": true, "kinetic_energy": "Sr 60%, O 32%"}, {"frequency_cm-1": 203, "symmetry": "E (⊥ c)", "relative_intensity": 8, "raman_active": true, "kinetic_energy": "O 71%, Sr 16%"}, {"frequency_cm-1": 204, "symmetry": "B1", "relative_intensity": null, "raman_active": true, "kinetic_energy": "O 81%, Sr 15%", "motion": "bends BP₄O₁₆ groups"}, {"frequency_cm-1": 208, "symmetry": "E (⊥ c)", "relative_intensity": 3, "raman_active": true, "kinetic_energy": "O 75%, Sr 19%"}, {"frequency_cm-1": 214, "symmetry": "E (⊥ c)", "relative_intensity": 1, "raman_active": true, "kinetic_energy": "O 76%, Sr 18%"}, {"frequency_cm-1": 220, "symmetry": "E (⊥ c)", "relative_intensity": 0, "raman_active": true, "kinetic_energy": "O 78%, Sr 17%"}, {"frequency_cm-1": 226, "symmetry": "E (⊥ c)", "relative_intensity": 4, "raman_active": true, "kinetic_energy": "O 83%", "motion": "bends BP₄O₁₆ groups"}, {"frequency_cm-1": 233, "symmetry": "A1", "relative_intensity": null, "raman_active": true, "kinetic_energy": "O 66%, P 18%, Sr 17%", "motion": "bends BP₄O₁₆ groups"}, {"frequency_cm-1": 235, "symmetry": "A2", "relative_intensity": null, "raman_active": false, "kinetic_energy": "O 64%, P 28%", "motion": "bends BP₄O₁₆ groups"}, {"frequency_cm-1": 244, "symmetry": "B2 (∥ c)", "relative_intensity": 12, "raman_active": true, "kinetic_energy": "O 56%, P 25%, Sr 19%", "motion": "shifts PO₄ groups"}, {"frequency_cm-1": 250, "symmetry": "B1", "relative_intensity": null, "raman_active": true, "kinetic_energy": "O 52%, P 25%, Sr 23%", "motion": "shifts PO₄ groups"}, {"frequency_cm-1": 264, "symmetry": "A2", "relative_intensity": null, "raman_active": false, "kinetic_energy": "O 87%", "motion": "bends BP₄O₁₆ groups"}, {"frequency_cm-1": 269, "symmetry": "A1", "relative_intensity": null, "raman_active": true, "kinetic_energy": "O 88%", "motion": "bends BP₄O₁₆ groups"}, {"frequency_cm-1": 298, "symmetry": "B1", "relative_intensity": null, "raman_active": true, "kinetic_energy": "O 85%", "motion": "bends BP₄O₁₆ groups"}, {"frequency_cm-1": 301, "symmetry": "B2 (∥ c)", "relative_intensity": 0, "raman_active": true, "kinetic_energy": "O 83%", "motion": "bends BP₄O₁₆ groups"}, {"frequency_cm-1": 312, "symmetry": "E (⊥ c)", "relative_intensity": 1, "raman_active": true, "kinetic_energy": "O 81%", "motion": "bends BP₄O₁₆ groups"}, {"frequency_cm-1": 313, "symmetry": "B2 (∥ c)", "relative_intensity": 0, "raman_active": true, "kinetic_energy": "O 88%", "motion": "bends BP₄O₁₆ groups"}, {"frequency_cm-1": 314, "symmetry": "E (⊥ c)", "relative_intensity": 0, "raman_active": true, "kinetic_energy": "O 80%, P 18%", "motion": "bends BP₄O₁₆ groups"}, {"frequency_cm-1": 324, "symmetry": "B1", "relative_intensity": null, "raman_active": true, "kinetic_energy": "O 84%", "motion": "bends BP₄O₁₆ groups"}, {"frequency_cm-1": 329, "symmetry": "A1", "relative_intensity": null, "raman_active": true, "kinetic_energy": "O 86%", "motion": "bends BP₄O₁₆ groups"}, {"frequency_cm-1": 333, "symmetry": "A2", "relative_intensity": null, "raman_active": false, "kinetic_energy": "O 84%", "motion": "bends BP₄O₁₆ groups"}, {"frequency_cm-1": 395, "symmetry": "E (⊥ c)", "relative_intensity": 0, "raman_active": true, "kinetic_energy": "O 98%", "motion": "bends BP₄O₁₆ groups"}, {"frequency_cm-1": 398, "symmetry": "A2", "relative_intensity": null, "raman_active": false, "kinetic_energy": "O 99%", "motion": "bends PO₄ groups"}, {"frequency_cm-1": 398, "symmetry": "E (⊥ c)", "relative_intensity": 0, "raman_active": true, "kinetic_energy": "O 98%", "motion": "bends BP₄O₁₆ groups"}, {"frequency_cm-1": 403, "symmetry": "A1", "relative_intensity": null, "raman_active": true, "kinetic_energy": "O 97%", "motion": "bends PO₄ groups"}, {"frequency_cm-1": 426, "symmetry": "B2 (∥ c)", "relative_intensity": 0, "raman_active": true, "kinetic_energy": "O 99%", "motion": "bends PO₄ groups"}, {"frequency_cm-1": 427, "symmetry": "B1", "relative_intensity": null, "raman_active": true, "kinetic_energy": "O 94%", "motion": "bends BP₄O₁₆ groups"}, {"frequency_cm-1": 428, "symmetry": "A2", "relative_intensity": null, "raman_active": false, "kinetic_energy": "O 97%", "motion": "bends BP₄O₁₆ groups"}, {"frequency_cm-1": 437, "symmetry": "B2 (∥ c)", "relative_intensity": 3, "raman_active": true, "kinetic_energy": "O 94%", "motion": "bends BP₄O₁₆ groups"}, {"frequency_cm-1": 438, "symmetry": "B1", "relative_intensity": null, "raman_active": true, "kinetic_energy": "O 98%", "motion": "bends PO₄ groups"}, {"frequency_cm-1": 441, "symmetry": "E (⊥ c)", "relative_intensity": 0, "raman_active": true, "kinetic_energy": "O 91%", "motion": "bends BP₄O₁₆ groups"}, {"frequency_cm-1": 444, "symmetry": "A1", "relative_intensity": null, "raman_active": true, "kinetic_energy": "O 99%", "motion": "bends BP₄O₁₆ groups"}, {"frequency_cm-1": 452, "symmetry": "E (⊥ c)", "relative_intensity": 5, "raman_active": true, "kinetic_energy": "O 91%", "motion": "bends BP₄O₁₆ groups"}, {"frequency_cm-1": 487, "symmetry": "B2 (∥ c)", "relative_intensity": 0, "raman_active": true, "kinetic_energy": "O 83%, P 16%", "motion": "bends BP₄O₁₆ groups"}, {"frequency_cm-1": 489, "symmetry": "A1", "relative_intensity": null, "raman_active": true, "kinetic_energy": "O 88%", "motion": "bends BP₄O₁₆ groups"}, {"frequency_cm-1": 491, "symmetry": "A2", "relative_intensity": null, "raman_active": false, "kinetic_energy": "O 89%", "motion": "bends BP₄O₁₆ groups"}, {"frequency_cm-1": 496, "symmetry": "B1", "relative_intensity": null, "raman_active": true, "kinetic_energy": "O 85%", "motion": "bends BP₄O₁₆ groups"}, {"frequency_cm-1": 514, "symmetry": "B2 (∥ c)", "relative_intensity": 12, "raman_active": true, "kinetic_energy": "O 69%, P 27%"}, {"frequency_cm-1": 516, "symmetry": "B1", "relative_intensity": null, "raman_active": true, "kinetic_energy": "O 69%, P 27%"}, {"frequency_cm-1": 528, "symmetry": "E (⊥ c)", "relative_intensity": 2, "raman_active": true, "kinetic_energy": "O 65%, P 28%", "motion": "bends BP₄O₁₆ groups"}, {"frequency_cm-1": 530, "symmetry": "E (⊥ c)", "relative_intensity": 7, "raman_active": true, "kinetic_energy": "O 69%, P 27%", "motion": "bends BP₄O₁₆ groups"}, {"frequency_cm-1": 541, "symmetry": "B2 (∥ c)", "relative_intensity": 0, "raman_active": true, "kinetic_energy": "O 76%, P 21%", "motion": "bends BP₄O₁₆ groups"}, {"frequency_cm-1": 542, "symmetry": "B1", "relative_intensity": null, "raman_active": true, "kinetic_energy": "O 78%, P 18%"}, {"frequency_cm-1": 544, "symmetry": "E (⊥ c)", "relative_intensity": 0, "raman_active": true, "kinetic_energy": "O 72%, P 27%", "motion": "bends BP₄O₁₆ groups"}, {"frequency_cm-1": 551, "symmetry": "E (⊥ c)", "relative_intensity": 0, "raman_active": true, "kinetic_energy": "O 74%, P 24%", "motion": "bends BP₄O₁₆ groups"}, {"frequency_cm-1": 554, "symmetry": "A2", "relative_intensity": null, "raman_active": false, "kinetic_energy": "O 79%, P 21%", "motion": "bends BP₄O₁₆ groups"}, {"frequency_cm-1": 564, "symmetry": "A1", "relative_intensity": null, "raman_active": true, "kinetic_energy": "O 80%, P 19%", "motion": "bends BP₄O₁₆ groups"}, {"frequency_cm-1": 580, "symmetry": "B1", "relative_intensity": null, "raman_active": true, "kinetic_energy": "O 73%, P 26%", "motion": "bends BP₄O₁₆ groups"}, {"frequency_cm-1": 582, "symmetry": "A1", "relative_intensity": null, "raman_active": true, "kinetic_energy": "O 77%, P 23%", "motion": "bends BP₄O₁₆ groups"}, {"frequency_cm-1": 583, "symmetry": "E (⊥ c)", "relative_intensity": 15, "raman_active": true, "kinetic_energy": "O 73%, P 26%", "motion": "bends PO₄ groups"}, {"frequency_cm-1": 585, "symmetry": "B2 (∥ c)", "relative_intensity": 16, "raman_active": true, "kinetic_energy": "O 73%, P 25%", "motion": "bends BP₄O₁₆ groups"}, {"frequency_cm-1": 588, "symmetry": "A2", "relative_intensity": null, "raman_active": false, "kinetic_energy": "O 80%, P 19%", "motion": "bends BP₄O₁₆ groups"}, {"frequency_cm-1": 589, "symmetry": "E (⊥ c)", "relative_intensity": 0, "raman_active": true, "kinetic_energy": "O 75%, P 23%", "motion": "bends PO₄ groups"}, {"frequency_cm-1": 608, "symmetry": "E (⊥ c)", "relative_intensity": 19, "raman_active": true, "kinetic_energy": "O 64%, P 33%", "motion": "bends BP₄O₁₆ groups"}, {"frequency_cm-1": 617, "symmetry": "E (⊥ c)", "relative_intensity": 0, "raman_active": true, "kinetic_energy": "O 65%, P 31%", "motion": "bends BP₄O₁₆ groups"}, {"frequency_cm-1": 667, "symmetry": "B2 (∥ c)", "relative_intensity": 0, "raman_active": true, "kinetic_energy": "O 89%", "motion": "bends BP₄O₁₆ groups"}, {"frequency_cm-1": 670, "symmetry": "A1", "relative_intensity": null, "raman_active": true, "kinetic_energy": "O 66%, P 34%", "motion": "stretches P–O"}, {"frequency_cm-1": 671, "symmetry": "B1", "relative_intensity": null, "raman_active": true, "kinetic_energy": "O 88%", "motion": "bends BP₄O₁₆ groups"}, {"frequency_cm-1": 674, "symmetry": "A2", "relative_intensity": null, "raman_active": false, "kinetic_energy": "O 66%, P 34%", "motion": "stretches P–O"}, {"frequency_cm-1": 838, "symmetry": "B2 (∥ c)", "relative_intensity": 6, "raman_active": true, "kinetic_energy": "O 51%, P 25%, B 23%", "motion": "stretches P–O"}, {"frequency_cm-1": 841, "symmetry": "B1", "relative_intensity": null, "raman_active": true, "kinetic_energy": "O 53%, P 24%, B 23%", "motion": "stretches P–O"}, {"frequency_cm-1": 897, "symmetry": "E (⊥ c)", "relative_intensity": 2, "raman_active": true, "kinetic_energy": "O 70%, B 17%", "motion": "stretches P–O"}, {"frequency_cm-1": 899, "symmetry": "E (⊥ c)", "relative_intensity": 1, "raman_active": true, "kinetic_energy": "O 68%, B 19%", "motion": "stretches P–O"}, {"frequency_cm-1": 932, "symmetry": "B2 (∥ c)", "relative_intensity": 29, "raman_active": true, "kinetic_energy": "O 72%", "motion": "stretches P–O"}, {"frequency_cm-1": 936, "symmetry": "E (⊥ c)", "relative_intensity": 70, "raman_active": true, "kinetic_energy": "O 76%", "motion": "stretches P–O"}, {"frequency_cm-1": 938, "symmetry": "B1", "relative_intensity": null, "raman_active": true, "kinetic_energy": "O 72%, B 17%", "motion": "stretches P–O symmetrically"}, {"frequency_cm-1": 941, "symmetry": "E (⊥ c)", "relative_intensity": 7, "raman_active": true, "kinetic_energy": "O 75%, P 16%", "motion": "stretches P–O"}, {"frequency_cm-1": 942, "symmetry": "A1", "relative_intensity": null, "raman_active": true, "kinetic_energy": "O 100%", "motion": "stretches P–O symmetrically"}, {"frequency_cm-1": 943, "symmetry": "A2", "relative_intensity": null, "raman_active": false, "kinetic_energy": "O 100%", "motion": "stretches P–O symmetrically"}, {"frequency_cm-1": 989, "symmetry": "A2", "relative_intensity": null, "raman_active": false, "kinetic_energy": "O 87%", "motion": "stretches P–O"}, {"frequency_cm-1": 996, "symmetry": "A1", "relative_intensity": null, "raman_active": true, "kinetic_energy": "O 90%", "motion": "stretches P–O"}, {"frequency_cm-1": 998, "symmetry": "B1", "relative_intensity": null, "raman_active": true, "kinetic_energy": "O 58%, P 42%", "motion": "stretches P–O antisymmetrically"}, {"frequency_cm-1": 1005, "symmetry": "B2 (∥ c)", "relative_intensity": 42, "raman_active": true, "kinetic_energy": "O 57%, P 41%", "motion": "stretches P–O antisymmetrically"}, {"frequency_cm-1": 1028, "symmetry": "E (⊥ c)", "relative_intensity": 0, "raman_active": true, "kinetic_energy": "O 56%, P 42%", "motion": "stretches P–O antisymmetrically"}, {"frequency_cm-1": 1030, "symmetry": "E (⊥ c)", "relative_intensity": 53, "raman_active": true, "kinetic_energy": "O 56%, P 43%", "motion": "stretches P–O antisymmetrically"}, {"frequency_cm-1": 1054, "symmetry": "E (⊥ c)", "relative_intensity": 10, "raman_active": true, "kinetic_energy": "O 50%, P 29%, B 21%", "motion": "stretches P–O antisymmetrically"}, {"frequency_cm-1": 1061, "symmetry": "B1", "relative_intensity": null, "raman_active": true, "kinetic_energy": "O 55%, B 39%", "motion": "stretches B–O antisymmetrically"}, {"frequency_cm-1": 1062, "symmetry": "B2 (∥ c)", "relative_intensity": 20, "raman_active": true, "kinetic_energy": "O 50%, B 38%", "motion": "stretches B–O antisymmetrically"}, {"frequency_cm-1": 1064, "symmetry": "E (⊥ c)", "relative_intensity": 6, "raman_active": true, "kinetic_energy": "O 48%, B 31%, P 21%"}, {"frequency_cm-1": 1069, "symmetry": "A1", "relative_intensity": null, "raman_active": true, "kinetic_energy": "O 82%, P 18%", "motion": "stretches B–O symmetrically"}, {"frequency_cm-1": 1069, "symmetry": "A2", "relative_intensity": null, "raman_active": false, "kinetic_energy": "O 80%, P 20%"}, {"frequency_cm-1": 1092, "symmetry": "A2", "relative_intensity": null, "raman_active": false, "kinetic_energy": "O 65%, P 35%", "motion": "stretches P–O"}, {"frequency_cm-1": 1094, "symmetry": "B2 (∥ c)", "relative_intensity": 31, "raman_active": true, "kinetic_energy": "O 64%, P 33%", "motion": "stretches P–O antisymmetrically"}, {"frequency_cm-1": 1103, "symmetry": "E (⊥ c)", "relative_intensity": 14, "raman_active": true, "kinetic_energy": "O 58%, B 25%, P 18%", "motion": "stretches P–O"}, {"frequency_cm-1": 1112, "symmetry": "E (⊥ c)", "relative_intensity": 0, "raman_active": true, "kinetic_energy": "O 60%, P 23%, B 17%", "motion": "stretches P–O"}, {"frequency_cm-1": 1127, "symmetry": "B1", "relative_intensity": null, "raman_active": true, "kinetic_energy": "O 59%, P 40%", "motion": "stretches P–O antisymmetrically"}, {"frequency_cm-1": 1136, "symmetry": "A1", "relative_intensity": null, "raman_active": true, "kinetic_energy": "O 62%, P 38%", "motion": "stretches P–O antisymmetrically"}, {"frequency_cm-1": 1145, "symmetry": "A1", "relative_intensity": null, "raman_active": true, "kinetic_energy": "O 55%, P 45%", "motion": "stretches P–O antisymmetrically"}, {"frequency_cm-1": 1147, "symmetry": "B2 (∥ c)", "relative_intensity": 0, "raman_active": true, "kinetic_energy": "O 55%, P 44%", "motion": "stretches P–O antisymmetrically"}, {"frequency_cm-1": 1150, "symmetry": "E (⊥ c)", "relative_intensity": 100, "raman_active": true, "kinetic_energy": "O 54%, P 44%", "motion": "stretches P–O antisymmetrically"}, {"frequency_cm-1": 1175, "symmetry": "A2", "relative_intensity": null, "raman_active": false, "kinetic_energy": "O 56%, P 44%", "motion": "stretches P–O antisymmetrically"}, {"frequency_cm-1": 1196, "symmetry": "B1", "relative_intensity": null, "raman_active": true, "kinetic_energy": "O 56%, P 44%", "motion": "stretches P–O antisymmetrically"}, {"frequency_cm-1": 1205, "symmetry": "E (⊥ c)", "relative_intensity": 9, "raman_active": true, "kinetic_energy": "O 55%, P 43%", "motion": "stretches P–O antisymmetrically"}]}, "ground_state": {"method": "r²SCAN", "program": "dft", "energy_above_hull_meV_per_atom": 7, "magnetic_order": "none"}, "notes_on_the_results": {"notes": ["The Born charges, as means over directions and each element's atoms, are 2.51 for Sr, 2.49 for B, 3.32 for P and −1.71 for O. A line's dipole needn't follow from the mean Born charges, since their principal values run from 2.00 to 3.02 for Sr and from −2.79 to −1.03 for O."]}, "run_times": {"this_property": ["r²SCAN DFPT Γ-point phonons, permittivity and Born charges with their ground state (64 atoms, 16 k-points, further k-points of its own for the field's response): 4.5 min on 16 vCPUs (AMD EPYC)."]}}